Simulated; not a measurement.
{"material": "amorphous SiO₂/largely crystalline HfO₂ with an oxide layer of Ba", "family": "dipole layers between amorphous silica and largely crystalline hafnia", "design": {"dopant": "Ba", "codopant": null, "share": 50}, "added_cations_1e14_per_cm2": {"Ba": 7.26}, "method": "Learned potentials made this structure. NEP89 quenched the two films, and PET-MAD relaxed them, and then, with every mass set to 25 u, melted the middle of the stack at 5000 K, held it at 3200 K for 4.5 ps, cooled it to 1400 K in 9 ps and then to 100 K, and relaxed it. r²SCAN at 500 eV (PAW, Γ point, dipole correction) then relaxed it for up to 12 steps, towards 0.12 eV/Å. Atoms tagged 0 stayed where the potentials put them, and those tagged 2 moved as one body. The undoped stacks' and crystalline oxides' values were calculated beforehand in the DFT code, with the same PAW files. A threshold shift is the vacuum step of a blank, which is the same stack with a layer of HfO₂, less this stack's.", "check_against_measurements": "This method missed its check: for six elements, differences between mean shifts were 0.32 V off, where 0.25 was allowed and predicting no change gives 0.44. That supports a large change's direction, and not its size. The other quantities are unchecked. No measured shift was compared for Ba.", "limits": "There is no silicon channel, gate metal or fixed charge, and the layer was put at the interface by hand. The potentials have no explicit long-range electrostatics. PET-MAD's energies favour large dipoles more than r²SCAN's do, so it probably exaggerates differences between layers. The slab's free faces can set its gap. The melt's height is fixed by an assumed volume for each oxide, which the added thickness mostly repeats.", "note": "This is one small glass. Its step scatters from glass to glass by 0.6 to 1.2 V, depending on the layer, so only the mean of many is a prediction. A state's shares are as the DFT code divides it among the atoms, and another division would give other shares.", "zero_of_the_shifts": "The blank only adds HfO₂ to HfO₂, which should shift nothing, yet its vacuum step lies 0.26 ± 0.05 V from that of the stack with no layer, for an unknown cause. So the zero of these shifts is unsure by about that much, and those from the blank were mostly more negative than the measured ones.", "threshold_shift_of_all_cells_V": {"mean": -1.329, "standard_error": 0.079, "cells": 126, "mean_from_the_stack_with_no_layer": -1.066}, "r2SCAN": {"vacuum_step_hafnia_less_silica_eV": 0.64, "slab_gap_eV": 3.109, "highest_filled_state_shares": {"O": 0.94, "Si": 0.0, "Hf": 0.06, "Ba": 0.01}, "lowest_empty_state_shares": {"O": 0.67, "Si": 0.26, "Hf": 0.01, "Ba": 0.06}, "threshold_shift_V": -1.413, "largest_force_left_eV_per_angstrom": 0.117, "dopants": {"Ba": {"effective_coordination_number": 5.0, "oxygen_bond_angstrom": 2.669, "share_of_its_oxygens_on_Si": 0.31, "share_of_its_oxygens_on_Hf": 0.65}}, "Si_O_Si_bridges": 44, "oxygens_on_one_Si": 7, "O_O_bonds": 0}, "structure_from_the_learned_potentials": {"cell_angstrom": [10.5, 10.5, 30.0], "elements": "O O O O O O Si O O O O Si O Si O O O O O O Si Si O O O Si O O Si Si O O Si O O O Si Si O O O Si O Si O Si O O O O O Si Si Si O O Si Si O Si O Si O Si O O O Si O O O Si O O O Hf O O O Hf Hf Hf O O O Hf Hf O O O O O O O O O O O Hf O O Hf O Hf O Hf O O Hf Hf O O Hf O O Hf Hf Hf O O O O O Hf Hf Hf O O O O O O Hf O O O Hf Hf O O Hf Hf O O O O Ba Ba O Ba Ba O O Ba Ba O O Ba Ba O", "tags": "1000110101101101010001000110101111010011010010111001100011011011001000101211222212112122121222211111122121122121211221122221211112122112111222121111111111111111", "positions_angstrom": [[10.334, 3.174, 11.823], [0.661, 9.747, 8.297], [6.392, 0.08, 6.032], [7.056, 6.276, 7.922], [9.419, 0.689, 11.795], [6.742, 3.97, 9.643], [3.548, 4.322, 8.544], [6.286, 9.241, 13.024], [1.014, 5.761, 5.674], [1.302, 9.777, 10.972], [5.881, 6.924, 11.907], [2.032, 4.522, 5.973], [2.296, 7.552, 10.8], [6.418, 9.922, 9.953], [0.21, 8.219, 6.179], [8.756, 2.301, 9.745], [8.786, 9.761, 7.022], [3.587, 5.475, 9.636], [6.623, 9.384, 8.446], [3.448, 2.837, 9.191], [7.683, 5.137, 8.853], [4.755, 9.584, 12.365], [4.848, 4.446, 7.575], [6.923, 8.059, 6.097], [3.56, 4.6, 5.321], [10.291, 6.247, 9.663], [3.377, 5.676, 12.123], [0.083, 6.417, 8.086], [1.454, 0.015, 9.527], [8.781, 2.547, 8.046], [7.464, 8.96, 10.769], [1.382, 3.714, 13.936], [0.921, 8.25, 11.313], [4.133, 0.418, 12.919], [0.452, 0.403, 5.919], [9.299, 3.107, 14.358], [10.4, 6.648, 6.475], [6.131, 1.59, 6.6], [1.034, 5.394, 10.37], [8.362, 7.505, 12.718], [1.228, 3.154, 5.524], [10.381, 3.838, 13.389], [7.602, 1.926, 7.159], [0.953, 1.858, 6.485], [10.247, 7.706, 10.356], [5.069, 4.354, 5.968], [8.783, 5.687, 9.914], [5.019, 9.602, 10.738], [6.895, 2.688, 11.991], [2.431, 1.623, 7.095], [10.278, 2.245, 7.539], [10.052, 1.849, 10.955], [7.09, 2.556, 10.448], [3.51, 1.493, 8.287], [5.62, 2.829, 5.648], [5.017, 1.381, 7.753], [7.034, 8.079, 12.072], [4.508, 6.696, 12.85], [8.871, 6.285, 5.989], [2.536, 5.971, 10.75], [0.762, 1.457, 9.917], [7.275, 6.494, 6.33], [4.807, 6.046, 14.251], [9.698, 6.996, 13.492], [2.263, 4.556, 7.585], [8.531, 4.134, 7.915], [6.591, 1.06, 9.962], [10.399, 9.663, 6.852], [6.222, 5.468, 5.575], [3.064, 0.186, 9.096], [0.468, 7.947, 12.859], [7.186, 9.444, 6.911], [7.758, 9.337, 20.58], [4.088, 10.268, 24.666], [5.875, 6.844, 19.098], [9.405, 8.226, 20.674], [9.324, 2.622, 22.665], [7.584, 7.828, 24.621], [7.59, 10.271, 24.669], [5.835, 3.87, 24.249], [5.835, 2.924, 20.624], [7.587, 1.211, 23.144], [7.624, 4.026, 20.791], [5.908, 4.249, 18.905], [4.085, 2.576, 24.616], [9.371, 2.758, 20.477], [4.09, 6.456, 23.143], [9.337, 0.092, 22.855], [4.129, 9.408, 20.737], [4.085, 5.019, 24.674], [9.249, 1.616, 18.786], [2.33, 2.616, 22.664], [0.59, 5.015, 24.679], [9.332, 7.87, 22.663], [5.839, 0.093, 22.852], [0.74, 8.648, 16.53], [8.854, 9.268, 17.898], [9.996, 5.449, 13.152], [2.379, 2.878, 20.493], [7.633, 6.774, 21.023], [9.326, 4.333, 18.954], [5.84, 9.121, 24.241], [5.833, 2.619, 22.661], [4.238, 5.527, 19.306], [7.585, 5.02, 24.678], [7.589, 5.579, 19.36], [7.936, 6.086, 17.273], [0.58, 2.573, 24.619], [9.334, 3.87, 24.253], [5.858, 8.397, 20.439], [5.839, 5.34, 22.859], [4.135, 4.105, 20.761], [7.587, 6.459, 23.149], [4.17, 1.645, 20.962], [2.32, 4.74, 19.148], [2.341, 9.118, 24.242], [0.591, 6.453, 23.146], [7.666, 0.178, 18.838], [3.741, 5.962, 17.286], [2.346, 7.865, 22.657], [7.58, 2.577, 24.622], [4.094, 7.826, 24.614], [9.338, 5.343, 22.867], [2.475, 8.419, 20.739], [4.087, 1.207, 23.141], [0.476, 5.488, 19.45], [0.657, 6.736, 21.034], [3.954, 6.808, 20.912], [0.539, 3.967, 20.762], [0.596, 7.824, 24.613], [7.391, 1.465, 20.699], [2.339, 5.338, 22.856], [9.338, 9.122, 24.247], [9.42, 6.945, 19.142], [2.422, 8.022, 18.82], [0.588, 10.265, 24.672], [9.557, 7.484, 17.056], [2.342, 7.473, 17.006], [0.588, 1.53, 21.008], [2.335, 0.09, 22.853], [0.586, 1.205, 23.146], [2.336, 3.869, 24.249], [0.588, 9.278, 20.535], [5.84, 7.868, 22.657], [6.795, 1.312, 17.452], [0.654, 6.114, 17.347], [4.335, 0.601, 17.59], [8.219, 3.324, 16.822], [5.978, 9.525, 18.764], [7.864, 1.051, 13.598], [3.778, 2.991, 13.363], [2.397, 2.065, 18.694], [3.566, 8.78, 16.166], [5.81, 7.307, 16.313], [2.157, 10.114, 14.503], [9.404, 7.296, 15.03], [3.172, 1.729, 15.501], [0.753, 0.139, 18.435], [2.143, 3.743, 16.596], [3.892, 8.258, 12.862]]}, "structure_after_r2SCAN": {"cell_angstrom": [10.5, 10.5, 30.0], "elements": "O O O O O O Si O O O O Si O Si O O O O O O Si Si O O O Si O O Si Si O O Si O O O Si Si O O O Si O Si O Si O O O O O Si Si Si O O Si Si O Si O Si O Si O O O Si O O O Si O O O Hf O O O Hf Hf Hf O O O Hf Hf O O O O O O O O O O O Hf O O Hf O Hf O Hf O O Hf Hf O O Hf O O Hf Hf Hf O O O O O Hf Hf Hf O O O O O O Hf O O O Hf Hf O O Hf Hf O O O O Ba Ba O Ba Ba O O Ba Ba O O Ba Ba O", "tags": "1000110101101101010001000110101111010011010010111001100011011011001000101211222212112122121222211111122121122121211221122221211112122112111222121111111111111111", "positions_angstrom": [[10.361, 3.349, 11.665], [0.661, 9.747, 8.297], [6.392, 0.08, 6.032], [7.056, 6.276, 7.922], [9.527, 0.818, 11.874], [6.771, 3.979, 9.673], [3.548, 4.322, 8.544], [6.54, 9.167, 13.014], [1.014, 5.761, 5.674], [1.336, 9.859, 10.955], [5.985, 6.987, 11.714], [2.032, 4.522, 5.973], [2.397, 7.665, 10.606], [6.521, 9.96, 9.954], [0.21, 8.219, 6.179], [8.792, 2.319, 9.737], [8.786, 9.761, 7.022], [3.615, 5.473, 9.626], [6.623, 9.384, 8.446], [3.448, 2.837, 9.191], [7.683, 5.137, 8.853], [5.005, 9.633, 12.418], [4.848, 4.446, 7.575], [6.923, 8.059, 6.097], [3.56, 4.6, 5.321], [10.303, 6.301, 9.666], [3.446, 5.859, 12.076], [0.083, 6.417, 8.086], [1.451, 0.062, 9.506], [8.781, 2.547, 8.046], [7.629, 9.022, 10.705], [1.732, 3.682, 13.534], [1.02, 8.31, 11.194], [4.543, 0.537, 12.932], [0.452, 0.403, 5.919], [9.712, 3.08, 14.27], [10.4, 6.648, 6.475], [6.131, 1.59, 6.6], [1.07, 5.511, 10.396], [8.513, 7.283, 12.441], [1.228, 3.154, 5.524], [10.676, 3.875, 13.242], [7.602, 1.926, 7.159], [0.953, 1.858, 6.485], [10.309, 7.801, 10.255], [5.069, 4.354, 5.968], [8.798, 5.726, 9.887], [5.164, 9.629, 10.774], [7.001, 2.704, 12.022], [2.431, 1.623, 7.095], [10.278, 2.245, 7.539], [10.108, 1.932, 10.954], [7.173, 2.565, 10.478], [3.51, 1.493, 8.287], [5.62, 2.829, 5.648], [5.017, 1.381, 7.753], [7.215, 8.053, 11.95], [4.673, 6.788, 12.748], [8.871, 6.285, 5.989], [2.591, 6.079, 10.712], [0.787, 1.513, 9.874], [7.275, 6.494, 6.33], [5.08, 6.044, 14.075], [9.853, 7.069, 13.349], [2.263, 4.556, 7.585], [8.531, 4.134, 7.915], [6.657, 1.099, 9.934], [10.399, 9.663, 6.852], [6.222, 5.468, 5.575], [3.064, 0.186, 9.096], [0.644, 7.904, 12.702], [7.186, 9.444, 6.911], [8.224, 10.146, 20.071], [4.543, 11.089, 24.199], [6.308, 7.584, 18.663], [9.855, 9.031, 20.223], [9.78, 3.442, 22.198], [8.04, 8.648, 24.154], [8.046, 11.091, 24.202], [6.291, 4.69, 23.782], [6.268, 3.702, 20.172], [8.042, 2.031, 22.677], [8.06, 4.825, 20.369], [6.339, 4.989, 18.442], [4.541, 3.396, 24.149], [9.813, 3.556, 20.009], [4.546, 7.276, 22.676], [9.793, 0.912, 22.388], [4.539, 10.184, 20.048], [4.54, 5.839, 24.207], [9.668, 2.389, 18.305], [2.786, 3.436, 22.196], [1.046, 5.836, 24.212], [9.788, 8.69, 22.196], [6.295, 0.913, 22.384], [1.1, 9.304, 15.94], [9.336, 10.026, 17.384], [10.232, 5.497, 13.33], [2.806, 3.686, 20.037], [8.082, 7.605, 20.562], [9.775, 5.104, 18.529], [6.295, 9.941, 23.774], [6.288, 3.439, 22.194], [4.674, 6.291, 18.891], [8.041, 5.84, 24.211], [8.034, 6.345, 18.954], [8.318, 6.808, 16.911], [1.036, 3.394, 24.152], [9.79, 4.69, 23.786], [6.307, 9.169, 19.952], [6.294, 6.16, 22.392], [4.581, 4.911, 20.346], [8.043, 7.279, 22.682], [4.616, 2.436, 20.476], [2.769, 5.492, 18.71], [2.796, 9.938, 23.774], [1.046, 7.273, 22.679], [8.141, 0.91, 18.291], [4.16, 6.752, 16.871], [2.802, 8.685, 22.19], [8.035, 3.397, 24.154], [4.55, 8.646, 24.147], [9.794, 6.163, 22.399], [2.883, 9.192, 20.261], [4.542, 2.027, 22.674], [0.939, 6.276, 19.007], [1.116, 7.552, 20.575], [4.404, 7.618, 20.452], [0.973, 4.791, 20.334], [1.051, 8.644, 24.146], [7.804, 2.266, 20.152], [2.794, 6.158, 22.389], [9.794, 9.942, 23.779], [9.871, 7.715, 18.698], [2.624, 8.64, 18.386], [1.044, 11.085, 24.205], [9.974, 8.164, 16.647], [2.727, 8.201, 16.545], [1.039, 2.348, 20.509], [2.791, 0.91, 22.386], [1.042, 2.026, 22.679], [2.792, 4.689, 23.782], [1.024, 10.103, 20.084], [6.295, 8.688, 22.19], [7.324, 1.877, 16.729], [1.049, 6.791, 16.856], [4.756, 1.267, 17.332], [8.589, 4.108, 16.409], [6.501, 10.188, 18.221], [8.038, 1.158, 13.91], [4.393, 3.301, 13.075], [2.816, 2.866, 18.234], [3.942, 9.567, 15.849], [6.212, 7.978, 15.946], [2.347, 10.996, 14.278], [9.487, 7.763, 14.721], [3.761, 2.389, 15.228], [1.179, 0.959, 17.999], [2.724, 4.5, 16.141], [4.088, 8.342, 12.873]]}, "run_times": ["melt and quench of 2 cells with the learned potential PET-MAD, 64 runs (160 atoms): 2,282 to 7,462 s each on 4 vCPUs (AMD EPYC, Intel Xeon).", "r²SCAN relaxation, 126 runs (160 atoms): 100 to 864 s each on 16 vCPUs (AMD EPYC, Intel Xeon).", "HSE06 single point, 4 runs (160 atoms): 441 to 710 s each on 16 vCPUs (AMD EPYC, Intel Xeon)."]}